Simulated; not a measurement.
{"formula": "PrGa2", "space_group": "P6/mmm", "property": "orbital make-up of the electronic states", "method": {"name": "r²SCAN, with Löwdin's projections of the states", "program": "our DFT code", "known_error": "In our tests on 61 crystals, our DFT code and VASP agreed within 0.05 eV on a centre and 1 point on a share nine times in ten, but another choice of orbitals often changes a share by 10 to 60% of itself, and typically moves a centre by 0.1 eV, or by 0.3 for an early metal's d and 0.7 for a metal's p."}, "notes": ["Our DFT code projects the states on free atoms' orbitals, made orthogonal by Löwdin's method, and our own script averages over energy, so counts and shares are approximate.", "A shell's centre is the mean energy of the middle 80% of its filled states, over all its element's atoms, and its marks are the means around their 10% and 90% points. Its count includes its share of the bonds, so a formally empty shell has one too.", "Energies are from the Fermi level, and states are counted down to −17 eV. A shell may have gaps between its marks, so its centre is a mean and needn't be a level. Weight in a distant band can pull a mark far out, and the centre too.", "Densities of states are of both spins, and are converged to about 5%, except beside narrow peaks and in dips. Those at the Fermi level are averaged over about 0.1 eV, so beside a steep edge they take in its tail.", "The rest of the states lies in shells that aren't named, such as most elements' outer s, or in no orbital, as between the atoms. Most metals' empty p shells aren't projected on, so their neighbours' counts and shares take in part of that weight.", "The d shell of Pr is wide enough to take in part of the neighbours' states, so its weight in the filled states and at the Fermi level can be too high.", "The remaining notes are on the crystal's structure and ground state.", "Pr is calculated as trivalent, with its 4f electrons held in the core, so their moment and levels are left out. Its PAW file is pslibrary's, regenerated with an added f projector that was set by agreement with VASP."], "values": {"filled_shells": {"Pr 5d": {"electrons_per_atom": 2.0, "centre_eV": -1.74, "lower_mark_eV": -6.5, "upper_mark_eV": -0.3}, "Ga 4s": {"electrons_per_atom": 1.0, "centre_eV": -6.83, "lower_mark_eV": -8.8, "upper_mark_eV": -3.4}, "Ga 4p": {"electrons_per_atom": 2.3, "centre_eV": -2.4, "lower_mark_eV": -6.8, "upper_mark_eV": -0.6}}, "states_at_the_fermi_level_per_eV_per_atom": 0.41, "mean_states_per_eV_per_atom_in_ranges_from_the_fermi_level": {"−1.5 to 0 eV": 0.7, "−0.3 to 0 eV": 0.42, "0 to 0.3 eV": 0.4, "0 to 1.5 eV": 0.24}, "shares_at_the_fermi_level_percent": {"Pr 5d": 66, "Ga 4p": 30, "Ga 4s": 1, "the rest": 3}, "states_at_the_fermi_level_per_eV_per_atom_of_its_element": {"Pr 5d": 0.82, "Ga 4s": 0.008, "Ga 4p": 0.19}}, "structure": {"cell": {"a": 4.26, "c": 4.376}, "sites": [["Pr", "1a", 0, 0, 0], ["Ga", "2d", "1/3", "2/3", 0.5]], "relaxed_in": "r²SCAN", "starting_structure": "a measured one from the Crystallography Open Database"}, "ground_state": {"method": "r²SCAN", "program": "our DFT code", "energy_above_hull_meV_per_atom": 0, "magnetic_order_without_4f_moments": "none"}, "notes_on_the_results": {"notes": ["Within 1.5 eV of the Fermi level the density of states, per eV and atom and averaged over about 0.1 eV, is highest (1.21) at −0.85 eV. It stays above half of that from −1.28 to −0.53 eV. Within 1.5 eV of the Fermi level it is lowest (0.087) at +1.30 eV."]}, "run_times": {"this_property": ["Our DFT code, r²SCAN single point with density of states (3 atoms, 800 k-points, 4,860-point k-mesh for the density of states): 13 s on 4 vCPUs (AMD EPYC)."]}}